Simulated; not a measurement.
{"formula": "BaSrNi2", "space_group": "Amm2", "property": "magnetic ground state among collinear orders", "method": {"name": "r²SCAN", "program": "dft", "known_error": "On metals of V to Ni other than oxides and halides in our tests, it told rightly whether a magnet has a net moment or is an antiferromagnet in 82 of 96, made strong magnets' net moments 14% too large on average, and gave moments to 13 of 22 that have no magnetic order. Its competing phases and elements may have used any of our builds. Put on one zero, their energies agreed within 0.13 meV per atom in nine of ten, but about one magnetic run in fifty ended in another state."}, "notes": ["The moments are spins alone, and a site's is that within a sphere whose radius is about 0.4 of its atom's shortest bond.", "A label such as Ni1 counts that element's sites, in the structure's order.", "Plain r²SCAN's moments in the antiferromagnetic metals that we tested were about right where the measured ones are large, but 1 to 2 μB too high where those are about 2 μB or less. Plain r²SCAN also gives moments, small or large, to many metals that have no magnetic order."], "caution": "Some of these results are doubtful; see the notes after them.", "structure": {"cell": {"a": 4.25, "b": 4.517, "c": 11.561}, "sites": [["Ba", "2a", 0, 0, 0], ["Sr", "2b", 0.5, 0, 0.2762], ["Ni", "2a", 0, 0, 0.6829], ["Ni", "2b", 0.5, 0, 0.6099]], "relaxed_in": "r²SCAN", "starting_structure": "a calculated one from the Alexandria database"}, "values": {"magnetic_order": "antiferromagnetic", "kind_of_order_is_decided_in_this_method": false, "net_moment_μB_per_formula_unit": 0.0, "site_moments_μB": {"Ni1": [0.18, -0.18], "Ni2": [0.18, -0.18]}, "list_of_orders": [{"order": "the ground state's order (spins opposed in all of the Ni1–Ni2 pairs at 5.83 Å)", "energy_meV_per_magnetic_atom": -1.1}, {"order": "no moments", "energy_meV_per_magnetic_atom": 0}]}, "ground_state": {"method": "r²SCAN", "program": "dft", "energy_above_hull_meV_per_atom": 108}, "notes_on_the_results": {"notes": ["By their coarse meshes of k-points, the list's energies can be several meV off.", "The magnetic order is undecided, since the lowest states are too close to rank with confidence. The values are for one of them. Spins are parallel out to 5.06 Å, and opposed in all of the Ni1–Ni2 pairs at 5.83 Å and in half of the Ni1–Ni1 pairs at 6.20 Å. The spins form alternating (010) layers, 2.3 Å apart. Only some starts reach its moments, and DFT often gives such a metal moments that the real one lacks, so this one's may not be real.", "This is the lowest state found from 11 collinear starts. The list's distances and energies, per Ni, are from rougher runs with fewer k-points, on the structure relaxed from parallel spins. With the full k-points, and relaxed only where that promised a gain, this state lies 1.1 meV per Ni below the state without moments. Relaxing this order promised next to no gain, so its structure is the one to which the parallel start relaxed."]}}